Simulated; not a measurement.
{"formula": "SrCaBi", "space_group": "P4/nmm", "property": "Bader charges", "method": {"name": "r²SCAN+rVV10, with Bader's analysis of the density", "program": "our DFT code", "known_error": "In our tests on over 100 crystals, our DFT code's and VASP's mean charges of an element differed by 0.01 e in the median, and by about 0.3 e at most, in perchlorates, where our DFT code's match a calculation with all the electrons."}, "notes": ["A Bader charge is not an oxidation state: in a salt it's usually smaller, and in an alloy it also counts how the atoms share the space.", "Our own script averages the atoms' charges, and gives any maximum of the density on a bond between two like atoms of a non-metal or metalloid to those atoms.", "Electrons between the atoms, as in an electride, count as an atom's unless the density has a maximum there.", "The values leave out spin–orbit coupling."], "caution": "The crystal's structure or ground state is in some doubt; see the notes after the results.", "structure": {"origin_choice": 2, "cell": {"a": 4.879, "c": 8.927}, "sites": [["Sr", "2c", 0.25, 0.25, 0.3514], ["Ca", "2a", 0.75, 0.25, 0], ["Bi", "2c", 0.25, 0.25, 0.7398]], "relaxed_in": "r²SCAN+rVV10", "starting_structure": "a calculated one from the Alexandria database"}, "values": {"mean_charges_e": {"Sr": 1.29, "Ca": 1.18, "Bi": -2.22}, "mean_basin_volumes_Å3": {"Sr": 23.9, "Ca": 17.7, "Bi": 60.7}, "electrons_outside_the_atoms_per_formula_unit": 0.26}, "ground_state": {"method": "r²SCAN+rVV10", "program": "our DFT code", "energy_above_hull_meV_per_atom": 66, "magnetic_order": "ferromagnetic", "kind_of_order_is_decided_in_this_method": false}, "notes_on_the_results": {"notes": ["The density has maxima away from the nuclei, whose 0.26 electrons per formula unit belong to no atom.", "The basins leave out 4% of the cell, where the density is under 0.001 electrons per bohr³ or belongs to no atom.", "The remaining notes are on the crystal's structure and ground state.", "The crystal lies 66 meV per atom above another structure of this formula, one from our own calculations in space group I4/mmm.", "The magnetic order is undecided, since the lowest states are too close to rank with confidence. DFT often gives a metal weak moments that the real one lacks, so this one's may not be real."]}, "run_times": {"this_property": ["Our DFT code, r²SCAN+rVV10 single point with Bader charges (6 atoms, 392 k-points, spin-polarised): 41 s on 4 vCPUs (AMD EPYC)."]}}